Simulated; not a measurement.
{"material": "amorphous Ta₆₇Bi₂₁Al₆W₆ oxide", "family": "optical oxide films and glasses", "design": {"base": "Ta", "second": "Al", "second_percent": 6, "third": "W", "third_percent": 6, "fourth": "Bi", "fourth_percent": 21}, "nominal_atomic_percent": {"Al": 1.84, "Bi": 6.44, "O": 69.33, "Ta": 20.55, "W": 1.84}, "method": "One cell of this glass, which learned potentials quenched from the melt and DFT then relaxed. One cell's values scatter about the glass's. Springs kept the hot anions from pairing. So fast a quench leaves more disorder than a real glass has, and the composition may really crystallise or unmix. VASP then calculated the cells in r²SCAN+rVV10 at one k-point, without spin. A cell counts as relaxed if no force is over 0.15 eV/Å. A learned potential proposes how the ions follow a strain or a field, and directions in which it slides are pinned. That can leave one cell's modulus a fifth too high. The moduli are Voigt's averages, an upper bound. Neighbours are counted within 1.32 times the cation's usual distance to its three nearest anions, and their means are over the cations. The mean bond length averages each kind of bond's median. The formation energy is from the elements' crystals and molecules, whose runs had their own cutoff and k-meshes, with no correction. The electrons' responses are plain r²SCAN's. The spectrum is of independent electrons on a finer mesh, with the empty bands raised by HSE06's shift. Tauc's line is fitted where α is 30,000 to 200,000 per cm, and no gap is given where it ends well below the cells' lowest transitions. The index is at 633 nm, from ε∞ in a finite field, with that spectrum's dispersion.", "check_against_measurements": {"summary": "Against measurements on dense films and bulk glasses of oxides and oxynitrides, this method's mean error, and its root-mean-square error in a change, were: density 1% low and 5% (45 cases); Young's modulus 18% low and 21% (29 cases); index 1% high and 3% (34 cases); dielectric constant κ 3% low and 37% (76 cases); Tauc gap 13% low and 23% (31 cases, and 1 with no value). Over amorphous materials of all sorts, they were 1% high and 2% for 50 bond lengths, and 1% high and 13% for 53 coordination numbers. No formation energy or thermal conductivity was compared.", "properties": {"density": {"bar": "met", "least_change_taken_as_resolved": "12%"}, "Young's modulus": {"bar": "missed, with an error in a change of 21% (23% among films), against a bar of 11% and 64% for predicting no change", "least_change_taken_as_resolved": "26%"}, "refractive index": {"bar": "missed, with an error in a change of 4.1% among films, against a bar of 3.5% and 19% for predicting no change", "least_change_taken_as_resolved": "7%"}, "dielectric constant κ": {"bar": "missed, with an error in a change of 37% (45% among films), against a bar of 15% and 90% for predicting no change", "least_change_taken_as_resolved": "57%"}, "Tauc gap": {"bar": "missed, with an error in a change of 23%, against a bar of 9% and 39% for predicting no change", "least_change_taken_as_resolved": "26%"}, "mean bond length": {"bar": "missed, with an error in a change of 2.7% among films, against a bar of 2% and 22% for predicting no change", "least_change_taken_as_resolved": "4%"}, "mean coordination number": {"bar": "missed, with an error in a change of 13% (15% among films), against a bar of 10% and 69% for predicting no change", "least_change_taken_as_resolved": "17%"}}}, "atoms_in_the_cell": {"Al": 2, "Bi": 6, "O": 68, "Ta": 20, "W": 2}, "density_g_per_cm3": 7.656, "youngs_modulus_gpa": 85.328, "mean_coordination": 5.7, "mean_bond_length_angstrom": 2.029, "formation_energy_ev_per_atom": -2.729, "bulk_modulus_gpa": 57.796, "shear_modulus_gpa": 34.024, "failures": [], "structure_from_the_learned_potential": {"cubic_cell_side_angstrom": 11.305, "positions_angstrom": {"Al": [[9.566, 10.889, 9.655], [5.716, 8.18, 9.441]], "Bi": [[4.589, 4.253, 2.342], [0.967, 9.765, 1.331], [8.655, 8.656, 4.311], [10.606, 5.864, 7.61], [6.905, 1.513, 9.885], [6.007, 6.448, 5.7]], "O": [[3.809, 9.906, 4.59], [8.259, 9.489, 6.301], [10.996, 3.352, 3.557], [8.258, 10.784, 8.365], [1.526, 8.117, 2.547], [9.398, 2.816, 0.86], [2.971, 1.684, 1.87], [0.197, 1.454, 1.753], [7.482, 6.937, 4.264], [8.856, 5.706, 0.053], [7.459, 1.972, 7.223], [5.366, 8.096, 2.67], [1.232, 2.266, 8.086], [8.375, 0.796, 2.421], [1.342, 3.824, 6.039], [4.362, 1.105, 8.257], [6.849, 9.712, 4.049], [10.61, 9.78, 8.366], [1.557, 10.655, 3.27], [3.515, 6.044, 2.161], [2.862, 3.445, 3.873], [1.095, 1.488, 4.478], [8.202, 0.614, 4.947], [10.204, 1.318, 8.866], [1.167, 9.205, 5.711], [5.156, 9.83, 9.25], [6.086, 7.869, 11.12], [4.08, 3.466, 6.59], [4.109, 10.041, 1.624], [3.347, 0.138, 10.741], [6.936, 3.023, 2.156], [4.459, 7.055, 9.023], [8.37, 3.18, 4.449], [9.672, 5.046, 5.547], [2.925, 10.331, 7.133], [9.501, 7.452, 6.736], [5.828, 2.146, 4.855], [0.963, 7.575, 7.711], [4.74, 5.228, 4.51], [10.974, 8.024, 0.487], [10.992, 0.105, 10.822], [5.707, 1.25, 0.259], [9.731, 7.124, 9.215], [3.264, 1.032, 5.518], [0.979, 2.746, 10.66], [1.413, 6.128, 0.503], [6.328, 5.421, 1.376], [8.906, 9.212, 10.197], [8.564, 0.523, 10.897], [0.722, 0.146, 6.502], [1.427, 4.067, 1.779], [7.185, 3.452, 10.578], [3.652, 4.119, 0.116], [3.165, 6.136, 6.795], [10.097, 2.425, 6.319], [1.972, 5.934, 4.366], [6.935, 4.715, 6.326], [1.506, 11.178, 9.046], [5.494, 0.473, 2.809], [10.988, 6.019, 3.154], [10.291, 10.375, 1.85], [8.627, 4.959, 2.578], [8.265, 7.935, 1.486], [9.067, 4.343, 8.042], [1.995, 5.37, 9.359], [5.795, 11.24, 6.444], [2.496, 8.851, 9.009], [7.113, 7.983, 8.407]], "Ta": [[6.506, 7.273, 1.478], [7.265, 1.864, 3.614], [8.826, 8.633, 8.095], [5.144, 9.938, 3.327], [9.756, 0.769, 1.186], [8.365, 3.55, 6.545], [1.423, 2.419, 2.783], [0.557, 2.09, 6.251], [1.927, 4.473, 11.128], [1.104, 9.528, 7.62], [3.617, 10.781, 8.901], [4.233, 0.528, 1.073], [4.687, 1.729, 6.364], [7.593, 0.046, 6.581], [2.046, 10.776, 5.016], [2.708, 6.866, 8.442], [8.064, 4.092, 0.798], [1.693, 6.321, 2.481], [2.965, 4.687, 5.374], [9.395, 7.582, 11.14]], "W": [[9.917, 4.73, 3.769], [0.536, 1.367, 9.537]]}}, "structure_relaxed_by_dft": {"cubic_cell_side_angstrom": 11.145, "positions_angstrom": {"Al": [[9.671, 10.856, 9.257], [5.787, 7.972, 9.578]], "Bi": [[4.367, 4.21, 2.435], [0.86, 9.626, 1.277], [8.669, 8.736, 3.791], [10.447, 5.739, 7.631], [6.857, 1.585, 9.498], [5.808, 6.508, 5.536]], "O": [[3.726, 9.67, 4.331], [8.072, 9.268, 6.018], [10.802, 3.22, 3.549], [8.327, 10.817, 7.989], [1.248, 8.154, 2.781], [9.204, 2.861, 0.841], [3.018, 1.97, 1.81], [0.152, 1.505, 1.71], [7.154, 6.973, 3.771], [8.659, 5.749, 0.11], [6.965, 1.965, 6.862], [5.102, 8.007, 2.175], [1.801, 1.964, 8.168], [8.05, 0.761, 2.05], [1.203, 3.645, 6.357], [4.551, 0.907, 8.152], [6.743, 9.594, 3.535], [10.521, 9.51, 8.117], [1.807, 0.009, 3.119], [3.323, 6.076, 2.398], [2.733, 3.244, 4.093], [0.912, 1.456, 4.772], [8.137, 0.526, 4.587], [10.712, 1.158, 8.508], [1.271, 9.026, 5.525], [5.009, 9.57, 9.543], [6.775, 7.71, 11.029], [4.067, 3.333, 6.657], [3.85, 10.046, 1.334], [2.909, 0.643, 10.45], [6.685, 3.002, 1.991], [4.523, 6.769, 9.336], [8.168, 3.098, 4.297], [9.5, 4.861, 5.56], [3.098, 9.994, 7.001], [9.416, 7.292, 6.603], [5.613, 2.127, 4.576], [1.033, 7.231, 7.602], [4.532, 5.143, 4.584], [10.739, 8.123, 0.265], [10.967, 0.104, 10.647], [5.553, 1.189, 11.099], [9.394, 7.03, 9.072], [3.324, 0.927, 5.531], [1.02, 2.753, 10.628], [1.16, 6.112, 0.779], [6.131, 5.363, 1.346], [8.764, 9.286, 9.875], [8.646, 0.732, 10.437], [0.841, 11.123, 6.552], [1.446, 3.975, 2.011], [6.991, 3.527, 10.306], [3.599, 4.266, 0.26], [3.372, 5.95, 6.875], [9.742, 2.212, 6.319], [1.764, 5.762, 4.585], [6.833, 4.833, 6.177], [1.597, 10.571, 8.956], [5.32, 0.526, 2.573], [10.68, 5.945, 3.254], [10.082, 10.314, 1.916], [8.4, 4.907, 2.545], [8.417, 7.95, 1.716], [8.779, 4.087, 8.049], [1.835, 5.279, 9.441], [5.741, 10.909, 6.113], [2.626, 8.504, 8.844], [6.907, 7.988, 8.209]], "Ta": [[6.644, 7.089, 1.775], [7.07, 1.806, 3.386], [8.667, 8.54, 7.844], [4.962, 9.785, 2.982], [9.591, 0.888, 1.024], [8.153, 3.524, 6.446], [1.38, 2.169, 2.975], [0.393, 1.892, 6.626], [1.818, 4.462, 0.121], [1.192, 9.177, 7.46], [3.611, 10.504, 8.755], [4.104, 0.721, 0.948], [4.824, 1.693, 6.298], [7.534, 11.114, 6.24], [2.089, 10.717, 4.966], [2.841, 6.599, 8.538], [7.823, 4.132, 0.708], [1.511, 6.326, 2.709], [2.805, 4.503, 5.532], [9.057, 7.675, 10.924]], "W": [[9.667, 4.551, 3.755], [1.124, 1.203, 9.655]]}}, "run_times": ["melt and quench on the learned potential PET-MAD-S 1.6 (with VASP's single points, to correct its pressure), 6 runs (98 to 100 atoms): 5,979 to 11,066 s each on 4 vCPUs (AMD EPYC, Intel Xeon).", "r²SCAN+rVV10 relaxation in VASP, 6 runs (98 to 100 atoms): 762 to 2,981 s each on 16 vCPUs (AMD EPYC).", "r²SCAN response to a field in VASP, 4 runs (98 to 100 atoms): 1,279 to 2,554 s each on 16 vCPUs (AMD EPYC, Intel Xeon).", "r²SCAN response to a field in VASP (again, by damped steps, as the Born charges had missed their sum rule), 3 runs (98 to 100 atoms): 2,500 to 5,343 s each on 16 vCPUs (AMD EPYC, Intel Xeon).", "r²SCAN+rVV10 force constants in VASP, 4 runs (98 to 100 atoms): 496 to 626 s each on 16 vCPUs (AMD EPYC).", "r²SCAN+rVV10 elastic constants in VASP, 5 runs (98 atoms): 927 to 1,446 s each on 16 vCPUs (AMD EPYC, Intel Xeon).", "HSE06 levels in VASP, 4 runs (98 to 100 atoms): 303 to 327 s each on 16 vCPUs (AMD EPYC).", "r²SCAN optical spectrum in VASP, 4 runs (98 to 100 atoms): 769 to 1,147 s each on 16 vCPUs (AMD EPYC, Intel Xeon).", "r²SCAN+rVV10 elastic constants in VASP, with no result: 950 s on 16 vCPUs (Intel Xeon)."]}